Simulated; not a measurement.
{"molecule": "nPrNH2", "what": "The cross section and rate for the ionisation of propylamine by electrons, with its polarisability, in the gas", "formula": "C3H9N", "smiles": "CCCN", "about": "Each species is calculated as one molecule in vacuum, in its lowest form found. Molecules are chosen to fill series, and some have never been made.", "series": ["The ions of the primary amines RNH2, in the gas"], "method": {"structure": "The lowest form found of the neutral, a singlet, from starts that the learned potential OrbMol-v2 proposed. It was relaxed in ωB97X-D3(BJ), in PySCF.", "cross_section": "The binary-encounter-Bethe (BEB) model of Kim and Rudd (Phys. Rev. A 50, 3954), a formula with no fitted constant, on the binding and kinetic energies of Hartree–Fock orbitals from PySCF 2.15.1. Those are in def2-TZVP. The level with the largest share (100%) of the orbital that ωB97X-D3(BJ)'s ion lacks is moved to ωB97M-V's vertical ionisation energy, as is any that lies above that, and the others keep Hartree–Fock's energies, which are often too deep. The rates depend strongly on those levels, so they're rougher than the peak. It's the total over all the ions that a collision gives, but leaves out excitation followed by autoionisation. Orbitals of like energies are listed together.", "on_G₀W₀'s_levels": "The same sum, on ωB97X-D3(BJ)'s orbitals in that basis, with their binding energies from PySCF's G₀W₀ (density-fitted, by analytic continuation), and with no level moved. Each estimates a band of the photoelectron spectrum, without spin–orbit coupling, though beyond about 20 eV a real band often breaks up into satellites. Levels that DFT puts deeper than 40 eV only keep DFT's energies, and are marked so. A level's make-up is Löwdin's, in the free atoms' orbitals.", "dipole_and_polarisability": "ωB97M-V without its VV10 term, in PySCF, with all electrons in x2c-TZVPPall and diffuse functions. The polarisability is the electronic part alone, from the dipole in small static fields."}, "checks_against_measurements": ["On 13 measured peak cross sections of main-group molecules (etchants, CO2 and halides of Si, Ga, Ge and Sn), BEB on Hartree–Fock's levels is off by a mean of 1.54 Å² (20.6%), and it misses the limits that were set beforehand (20% in values, 50% in their differences, and 85% of those with the right sign). Its mean signed error is -9.8%, and its largest is 3.71 Å². Its differences between related molecules are 38% off, and 10 of the 11 that are clearly not zero have the right sign. On those 13, BEB on G₀W₀'s levels is off by 22.7%, and misses the limits too. On 7 more (alcohols, oxides of nitrogen and C2H2), which are too few to judge, the two are off by 12.5% and 20.6%, or 16.1% and 19.5% with a rough value for SiMe4.", "The rates, and the cross sections away from the peak, aren't checked.", "On 240 measured photoelectron bands up to 20 eV, of 50 small closed-shell molecules with no metal (matched in order), G₀W₀ is off by a mean of 0.24 eV (1.6%) and at most 1.0 eV, which passes the limit of 3% that was set beforehand. On 58 measured first bands of closed shells, many with heavy atoms, G₀W₀ is off by a mean of 0.15 eV (1.3%) and at most 0.5 eV, which passes the limit of 3% that was set beforehand. Radicals' aren't checked.", "On 16 measured polarisabilities (of hydrides, halides, three metallocenes and OsO4), ωB97M-V is off by a mean of 0.31 Å³ (3.6%), which passes the limit of 6% that was set beforehand, as do its trends. Its mean signed error is -2.2%, and its largest is 0.93 Å³. Its differences between related molecules are 11% off, and 23 of the 23 that are clearly not zero have the right sign."], "vertical_ionisation_energy_eV": {"ωB97M-V": 9.35, "PBE0-D3(BJ)": 9.15, "r²SCAN-D4": 9.02, "B2GP-PLYP-D3(BJ)": 9.32, "CCSD(T)": 9.42}, "Hartree–Fock_orbitals_[binding_eV,kinetic_eV,electrons]": [[10.4, 44.5, 2, "moved to the ionisation energy"], [12.7, 28.5, 2], [13.2, 32.2, 2], [14.0, 29.8, 2], [14.2, 35.1, 2], [15.2, 32.1, 2], [16.4, 27.7, 2], [16.5, 32.2, 2], [18.3, 28.6, 2], [21.8, 33.3, 2], [24.4, 38.2, 2], [28.1, 36.9, 2], [32.0, 46.0, 2], [305.5, 435.9, 6], [422.7, 601.9, 2]], "BEB_cross_section_Å²": {"10 eV": 0.0801, "12 eV": 0.34, "15 eV": 1.09, "20 eV": 3.32, "30 eV": 6.85, "50 eV": 9.94, "70 eV": 10.7, "100 eV": 10.5, "200 eV": 8.37, "500 eV": 4.92, "1000 eV": 2.98}, "its_peak": {"eV": 77, "Å²": 10.7}, "BEB_rate_coefficient_for_Maxwellian_electrons_m³_per_s": {"kT = 2 eV": {"value": 2e-16, "with_the_methods'_highest_and_lowest_ionisation_energies": [2e-16, 2.4e-16]}, "kT = 3 eV": {"value": 1.7e-15, "with_the_methods'_highest_and_lowest_ionisation_energies": [1.7e-15, 1.9e-15]}, "kT = 5 eV": {"value": 1.2e-14, "with_the_methods'_highest_and_lowest_ionisation_energies": [1.2e-14, 1.3e-14]}, "kT = 10 eV": {"value": 6.8e-14, "with_the_methods'_highest_and_lowest_ionisation_energies": [6.7e-14, 6.9e-14]}}, "on_G₀W₀'s_levels": {"G₀W₀_levels_[binding_eV,kinetic_eV,electrons,make-up]": [[9.5, 45.8, 2, "74% N 2p"], [12.2, 29.1, 2, "52% H 1s, 45% C 2p"], [12.6, 32.5, 2, "60% C 2p, 33% H 1s"], [13.3, 36.3, 2, "58% C 2p, 21% H 1s"], [13.4, 30.6, 2, "48% C 2p, 41% H 1s"], [14.3, 32.2, 2, "64% C 2p, 20% H 1s"], [15.5, 28.5, 2, "47% C 2p, 32% H 1s"], [15.5, 33.0, 2, "53% C 2p, 25% N 2p"], [17.2, 28.8, 2, "36% N 2p, 33% C 2p"], [19.8, 34.0, 2, "34% H 1s, 30% C 2s"], [21.8, 39.4, 2, "39% C 2s, 31% H 1s"], [24.7, 37.9, 2, "53% C 2s, 25% H 1s"], [27.8, 46.6, 2, "45% N 2s, 23% H 1s"], [279.6, 435.5, 6, "99% C 1s", "DFT's"], [391.5, 601.4, 2, "100% N 1s", "DFT's"]], "BEB_cross_section_Å²": {"10 eV": 0.0524, "12 eV": 0.295, "15 eV": 1.31, "20 eV": 3.84, "30 eV": 7.72, "50 eV": 10.9, "70 eV": 11.6, "100 eV": 11.4, "200 eV": 9.0, "500 eV": 5.27, "1000 eV": 3.19}, "its_peak": {"eV": 74, "Å²": 11.7}, "BEB_rate_coefficient_for_Maxwellian_electrons_m³_per_s": {"kT = 2 eV": 2.2e-16, "kT = 3 eV": 1.9e-15, "kT = 5 eV": 1.4e-14, "kT = 10 eV": 7.6e-14}, "agreement": "Its first level, at 9.54 eV, is 2% above ωB97M-V's vertical ionisation energy. Its peak is 9% above that on Hartree–Fock's levels, and its rate at kT = 3 eV is 12% above theirs."}, "in_ωB97M-V": {"dipole_moment_D": 1.4, "mean_polarisability_Å³": 7.56}, "atoms_in_ωB97X-D3(BJ)_Å": "C 0.000 0.000 0.000; C 1.425 0.521 -0.181; C 2.487 -0.566 0.016; N 3.876 -0.138 -0.142; H -0.147 -0.414 1.011; H -0.224 -0.803 -0.721; H -0.745 0.798 -0.146; H 1.541 0.956 -1.190; H 1.618 1.343 0.532; H 2.302 -1.391 -0.694; H 2.379 -1.005 1.023; H 4.096 0.602 0.516; H 4.025 0.247 -1.069", "run_times": ["ωB97X-D3(BJ) relaxations of a neutral species, with its vibrations, and its single points in four functionals and with spin–orbit coupling, and its ions at that structure, its Hartree–Fock orbitals and its dipole in small fields, in PySCF (13 atoms): 200 s on 4 vCPUs (AMD EPYC).", "ωB97X-D3(BJ) single points of a neutral and its cation, with the neutral's Hartree–Fock orbitals and G0W0 levels, in PySCF (13 atoms): 28 s on 4 vCPUs (AMD EPYC)."]}